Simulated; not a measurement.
{"formula": "HgZnS2", "space_group": "Pmc2_1", "property": "refractive index and optical absorption", "method": {"name": "r²SCAN by independent particles, moved to HSE06's gap, without excitons, local fields, phonons or spin–orbit coupling", "program": "dft", "known_error": "In our tests on 54 crystals with direct gaps over 1.2 eV, it missed the refractive index measured below the gap by 3% on average, while Abbe numbers were about a quarter too high, and absorption near the edge was often only half the measured."}, "notes": ["If p, d or f levels of Hg form a band edge, spin–orbit coupling mixes them, which can shrink the spread between polarisations.", "The onsets share the error of HSE06's gap. In our tests on 150 semiconductors to which it gave 1 to 4 eV, HSE06 missed the measured gap by 0.3 eV on average, and was up to about 1 eV too narrow in ionic ones."], "caution": "The crystal's structure or ground state is in some doubt; see the notes after the results.", "structure": {"cell": {"a": 3.951, "b": 6.954, "c": 6.565}, "sites": [["Hg", "2a", 0, 0.1729, 0], ["Zn", "2b", 0.5, 0.3378, 0.4914], ["S", "2a", 0, 0.1808, 0.3885], ["S", "2b", 0.5, 0.3565, 0.847]], "relaxed_in": "r²SCAN", "starting_structure": "a calculated one from the Alexandria database"}, "values": {"refractive_index_at_long_wavelengths": 2.52, "electronic_permittivity": 6.37, "refractive_index_at_589_nm": 2.76, "refractive_index_at_589_nm_by_polarisation": {"along a": 2.67, "along b": 2.77, "along c": 2.82}, "birefringence_at_long_wavelengths": 0.059, "birefringence_at_589_nm": 0.154, "abbe_number": null, "onset_of_direct_absorption_at_1_per_μm_eV": 1.71, "onset_above_band_gap_eV": 0.11, "onset_of_direct_absorption_at_10_per_μm_eV": 3.05, "direct_absorption_at_589_nm_per_μm": 5.1, "efficiency_of_an_ideal_solar_cell_0.5_μm_thick_by_direct_absorption_percent": 27.3}, "ground_state": {"method": "r²SCAN", "program": "dft", "energy_above_hull_meV_per_atom": 29, "magnetic_order": "none"}, "notes_on_the_results": {"notes": ["Every transition is moved up by 0.63 eV, which makes the least direct gap 1.60 eV, as in HSE06. That is also its band gap.", "The transition across r²SCAN's least direct gap, at Γ, is allowed: its Kane energy 2|p|²/m is 2.40 eV, as a mean over polarisations (7.2 along a, 0.00 along b and 0.00 along c). Another strong transition lies only 0.12 eV higher, and isn't counted.", "Some polarisation reaches 1 per μm at 1.62 eV, and at 1.81 eV all of them do, a spread of 0.19 eV. By axis, it is first reached at 1.62 eV along a, 1.74 eV along b and 1.81 eV along c.", "Up to 9 eV, the mean ε₂, smoothed, has peaks of 6.8 at 4.4 eV and 9.0 at 7.5 eV.", "Light of 589 nm lies above the direct gap, so the index there is the real part of a complex one, which we haven't tested and which can change fast with the wavelength. The mean index doesn't rise from 656 nm to 486, where it is 2.80 and 2.74, so it has no Abbe number.", "Sunlight (AM1.5G) offers 25.4 mA/cm² above the band gap of 1.60 eV, of which a film 500 nm thick on a mirror, with no reflection at its front, absorbs 22.8. With only the radiative loss of a perfect absorber with that gap, a film's efficiency would be 27.3%.", "The remaining notes are on the crystal's structure and ground state.", "Without spin–orbit coupling, a narrow gap in r²SCAN of a compound of Sb, Te, Hg or Tl can be too wide as well as too narrow."]}, "run_times": {"this_property": ["HSE06 single point with band energies (8 atoms, 108 k-points, bands at 2 k-points): 27 s on 16 vCPUs (AMD EPYC).", "r²SCAN single point with independent-particle optics, 2 runs (8 atoms, 200 k-points): 25 s (1 k-point for the optics, 13 empty bands) and 2.8 min (35 empty bands) on 4 vCPUs (AMD EPYC).", "Together these used 20 vCPU-minutes."]}}